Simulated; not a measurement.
{"material": "amorphous Nd₀.₅Zn₀.₅O₀.₉₁N₀.₂₃ on monolayer WSe₂", "family": "amorphous insulators on monolayer channels", "design": {"channel": "WSe2", "host": "Zn", "guest": "Nd", "share": 0.5, "nitrogen": 0.2}, "what": "one periodic stack of amorphous Nd₀.₅Zn₀.₅O₀.₉₁N₀.₂₃ and monolayer WSe₂, with two interfaces", "formula": "Nd31W12Zn31H8N15O59Se24", "method": "A stack is periodic, with one perfect trigonal prismatic sheet of 12 formula units between the two faces of a film of the insulator. The film was melted and quenched alone by the learned potential PET-MAD, with every mass set to 25 u, and four hydrogens on each face, which extra anions balance (two H₂O in an oxide). Restraints kept it within 21 Å, the anions apart, and each hydrogen on an anion near its face. That potential, with D3's dispersion, laid the sheet on the film and set the stack's height. Then r²SCAN+rVV10 relaxed its atoms for up to about eight steps at Γ, and r²SCAN at one other k-point lined up the sheet and the film's middle by the potentials at their atoms. The insulator's edges are medians over 5 cells of the glass alone, which PET-MAD quenched and r²SCAN relaxed. They are from PBE0 with 1/ε∞ of exact exchange, in one snapshot of PET-MAD's zero-point and 300 K vibrations. The sheet is cut from the 2H crystal, as r²SCAN+rVV10 relaxes that. Its edges are the free sheet's in HSE06, each moved as spin–orbit coupling moves r²SCAN's. The code is our DFT code, but for the crystal, the spin–orbit shifts and the glass's ε∞, which are VASP's.", "check_against_measurements": {"summary": "This method failed its check, against 20 barriers for holes by photoemission on MoS₂ and WS₂ of one or more layers. A change of insulator was 1.31 eV off (root mean square), where 0.5 was allowed and predicting no change gives 1.28. The values were 1.0 eV off, and the worst, one each of TiO₂ and ZnO, 2.5 eV. Three changes of channel on silica were 0.95 eV off, against 0.57. Six conduction edges by internal photoemission were from 0.4 eV too low to 1.4 eV too high. These figures are from before hydrogen was tethered to the anions in the melt. The channel's gap, which the barrier for electrons subtracts, is unchecked, as are the density, the permittivity and the bonds.", "properties": {}}, "known_limit": "Where our DFT code holds a lanthanide's 4f shell in the core, it uses pslibrary's PAW files with an added f projector. That projector was set by agreement with VASP, so a repeat in VASP isn't wholly independent.", "caveats": ["The barriers rest on the dipoles of the film's faces, which the potential and the assumed amount of hydrogen set, and the standard errors leave that out. The potential feels no long-range field, and nothing keeps a film unpolarised. So a stack's barriers are for the film's middle, between faces whose own can differ by 2 eV. An insulator that is grown on a sheet may meet it quite differently, and its screening of the sheet's gap isn't included.", "A stack has a gap if r²SCAN gives it over 0.3 eV at its one k-point. The others are averaged in, and the mean is unsound if they are the majority.", "The learned potential treated Nd as La. DFT has Nd with its 4f shell in the core, so the edges leave out any 4f levels.", "By our own rule, a cell is partly crystallised if its cations' strongest Bragg peak is over half a perfect crystal's. Glassy ones have 0.15 to 0.4 of it, and some lie between.", "The hybrid's gaps of these glasses can miss those of real films by about 2 eV either way. Silica's is 9.9 eV against a measured 8.9 (Afanas'ev and Stesmans, 2000).", "The quick quench leaves defects in some films, such as molecules of water, or silicon with under four anions."], "this_stack": {"electron_barrier_ev": 1.809, "hole_barrier_ev": -0.421, "r2scan_gap_at_one_k_point_ev": 0.632}, "mean_of_all_stacks": {"electron_barrier_ev": 1.519, "hole_barrier_ev": -0.146, "percent_with_a_gap": 81.25}, "partly_crystallised": false, "strongest_bragg_peak_of_the_cations": 0.192, "closest_pair_across_without_hydrogen": {"atoms": "Se–O", "angstrom": 3.05}, "hydrogens_on_no_anion": 0, "oxygens_with_two_or_more_hydrogens": 0, "quench_ps": 15.9, "structure_from_learned_potential": {"lattice_angstrom": [[11.424, 0.0, 0.0], [-5.712, 9.894, 0.0], [0.0, 0.0, 27.239]], "sites_fractional": [["W", 0.184, 0.6334, 0.05], ["Se", 0.8512, 0.2994, 0.9888], ["Se", 0.8506, 0.2993, 0.1115], ["W", 0.3467, 0.9619, 0.0496], ["Se", 0.017, 0.6321, 0.9887], ["Se", 0.0171, 0.6326, 0.1112], ["W", 0.1822, 0.1297, 0.0495], ["Se", 0.8506, 0.799, 0.9891], ["Se", 0.8507, 0.7991, 0.1112], ["W", 0.3505, 0.4663, 0.0503], ["Se", 0.0175, 0.1331, 0.9883], ["Se", 0.0179, 0.1321, 0.111], ["W", 0.5156, 0.7986, 0.05], ["Se", 0.1834, 0.4652, 0.9901], ["Se", 0.1836, 0.4661, 0.1113], ["W", 0.5189, 0.3011, 0.0493], ["Se", 0.1833, 0.9648, 0.9875], ["Se", 0.183, 0.965, 0.1115], ["W", 0.6842, 0.6322, 0.0501], ["Se", 0.3493, 0.2985, 0.9891], ["Se", 0.3507, 0.2978, 0.1093], ["W", 0.8524, 0.966, 0.0498], ["Se", 0.5168, 0.6325, 0.9893], ["Se", 0.5175, 0.6327, 0.111], ["W", 0.6863, 0.1332, 0.05], ["Se", 0.3498, 0.7979, 0.9881], ["Se", 0.3501, 0.7986, 0.1116], ["W", 0.8507, 0.4658, 0.0501], ["Se", 0.5166, 0.1302, 0.9895], ["Se", 0.5163, 0.1316, 0.1082], ["W", 0.0178, 0.7995, 0.0498], ["Se", 0.686, 0.4667, 0.989], ["Se", 0.6837, 0.4656, 0.1114], ["W", 0.0166, 0.2984, 0.0503], ["Se", 0.6843, 0.9656, 0.9901], ["Se", 0.6852, 0.9649, 0.1104], ["O", 0.5432, 0.5213, 0.3082], ["O", 0.6232, 0.0348, 0.2095], ["O", 0.3197, 0.9076, 0.249], ["O", 0.1774, 0.5156, 0.879], ["O", 0.7159, 0.4195, 0.3671], ["O", 0.6698, 0.4675, 0.7856], ["Zn", 0.4901, 0.8953, 0.2529], ["Zn", 0.0531, 0.9833, 0.534], ["Nd", 0.9407, 0.2174, 0.4262], ["O", 0.6588, 0.7908, 0.4051], ["N", 0.1862, 0.0871, 0.2904], ["Zn", 0.8923, 0.6513, 0.5074], ["Nd", 0.9303, 0.2378, 0.7652], ["Zn", 0.8153, 0.8203, 0.5998], ["Zn", 0.9272, 0.4024, 0.5097], ["Nd", 0.0071, 0.1012, 0.6562], ["N", 0.7288, 0.9427, 0.5895], ["O", 0.3414, 0.8084, 0.7522], ["O", 0.0379, 0.6219, 0.8239], ["Zn", 0.3381, 0.0997, 0.2568], ["Nd", 0.2513, 0.6129, 0.5465], ["O", 0.6153, 0.1599, 0.6331], ["Nd", 0.372, 0.1033, 0.8342], ["Zn", 0.3607, 0.2533, 0.5337], ["Nd", 0.8705, 0.8683, 0.4391], ["Nd", 0.5894, 0.2985, 0.4405], ["O", 0.3241, 0.4125, 0.5516], ["O", 0.4126, 0.5708, 0.7081], ["N", 0.5715, 0.9088, 0.316], ["Nd", 0.055, 0.4432, 0.2909], ["O", 0.0465, 0.1338, 0.5634], ["O", 0.8715, 0.7459, 0.3611], ["O", 0.8152, 0.0409, 0.4819], ["Nd", 0.9445, 0.595, 0.3995], ["Zn", 0.4115, 0.336, 0.2074], ["O", 0.857, 0.2708, 0.5638], ["O", 0.8205, 0.6686, 0.2539], ["O", 0.4657, 0.9638, 0.8354], ["O", 0.5476, 0.8571, 0.6821], ["O", 0.2879, 0.5818, 0.3003], ["N", 0.0857, 0.396, 0.4875], ["O", 0.8263, 0.5033, 0.6191], ["Nd", 0.7464, 0.5604, 0.6939], ["O", 0.4587, 0.8878, 0.4278], ["Nd", 0.6586, 0.3166, 0.5687], ["Zn", 0.0202, 0.7716, 0.8419], ["O", 0.5534, 0.1415, 0.5047], ["N", 0.7412, 0.7448, 0.7475], ["Zn", 0.0154, 0.5574, 0.7553], ["O", 0.2315, 0.1622, 0.6846], ["Nd", 0.2895, 0.7195, 0.8276], ["O", 0.9793, 0.4059, 0.3766], ["Nd", 0.6489, 0.6495, 0.827], ["N", 0.3766, 0.2446, 0.3975], ["Nd", 0.243, 0.8896, 0.4616], ["Zn", 0.5725, 0.7874, 0.6184], ["O", 0.5376, 0.3951, 0.5061], ["N", 0.3224, 0.3189, 0.7958], ["O", 0.573, 0.2116, 0.8788], ["Zn", 0.036, 0.0872, 0.3381], ["O", 0.2242, 0.0913, 0.5001], ["Nd", 0.6854, 0.0699, 0.8696], ["Zn", 0.7635, 0.3775, 0.801], ["O", 0.9984, 0.6695, 0.7063], ["Zn", 0.1401, 0.302, 0.5312], ["O", 0.4158, 0.6016, 0.8256], ["O", 0.1623, 0.5138, 0.7565], ["Zn", 0.4848, 0.7203, 0.4338], ["N", 0.503, 0.2523, 0.2326], ["O", 0.4787, 0.7181, 0.5051], ["Nd", 0.0924, 0.8927, 0.7254], ["Zn", 0.8228, 0.934, 0.7642], ["Nd", 0.4102, 0.1268, 0.6644], ["Zn", 0.1813, 0.5159, 0.4351], ["O", 0.1248, 0.3414, 0.6536], ["O", 0.709, 0.1621, 0.4058], ["Nd", 0.5517, 0.9978, 0.7475], ["O", 0.2376, 0.8886, 0.6612], ["Nd", 0.7867, 0.0892, 0.2672], ["Nd", 0.3521, 0.4012, 0.646], ["Zn", 0.2112, 0.1568, 0.4345], ["O", 0.2166, 0.7915, 0.5368], ["O", 0.1776, 0.677, 0.4232], ["Zn", 0.5949, 0.9907, 0.377], ["O", 0.5236, 0.7428, 0.2304], ["Nd", 0.2861, 0.6793, 0.6838], ["N", 0.8237, 0.474, 0.4839], ["N", 0.0059, 0.0599, 0.7451], ["N", 0.9039, 0.8033, 0.5401], ["Zn", 0.6957, 0.0504, 0.6382], ["Nd", 0.6784, 0.438, 0.2852], ["Zn", 0.3154, 0.4801, 0.7667], ["O", 0.4333, 0.2602, 0.5973], ["Zn", 0.9987, 0.451, 0.8608], ["O", 0.1218, 0.5869, 0.6161], ["Nd", 0.5522, 0.5832, 0.5418], ["O", 0.3458, 0.5625, 0.4021], ["O", 0.1693, 0.9183, 0.814], ["O", 0.0138, 0.7806, 0.4523], ["O", 0.8784, 0.9611, 0.2991], ["O", 0.459, 0.1461, 0.7574], ["O", 0.5221, 0.4666, 0.8883], ["Nd", 0.3059, 0.7591, 0.3492], ["Nd", 0.5954, 0.9705, 0.5031], ["O", 0.5249, 0.3777, 0.6898], ["N", 0.7389, 0.0327, 0.7913], ["O", 0.0994, 0.2805, 0.3239], ["N", 0.0331, 0.0791, 0.4089], ["Zn", 0.863, 0.1012, 0.5517], ["Zn", 0.5912, 0.7281, 0.714], ["Zn", 0.1624, 0.2305, 0.2569], ["O", 0.3968, 0.6426, 0.6075], ["Zn", 0.7847, 0.2975, 0.3557], ["Nd", 0.3003, 0.4164, 0.8755], ["Zn", 0.3786, 0.5633, 0.2432], ["O", 0.0642, 0.6462, 0.3166], ["Nd", 0.0329, 0.8316, 0.3016], ["N", 0.2892, 0.3878, 0.2214], ["Nd", 0.3388, 0.4056, 0.3474], ["Nd", 0.6777, 0.7583, 0.322], ["O", 0.8021, 0.3006, 0.2858], ["O", 0.6458, 0.6467, 0.6213], ["O", 0.2267, 0.9104, 0.3629], ["O", 0.8422, 0.1547, 0.6839], ["Nd", 0.9332, 0.3792, 0.647], ["N", 0.8461, 0.298, 0.839], ["O", 0.6735, 0.8426, 0.8804], ["O", 0.8548, 0.3898, 0.7319], ["O", 0.863, 0.7411, 0.8724], ["Zn", 0.2895, 0.0966, 0.3533], ["O", 0.9976, 0.2369, 0.2267], ["Zn", 0.5712, 0.1591, 0.1997], ["Zn", 0.1852, 0.1902, 0.7557], ["O", 0.9608, 0.8673, 0.6503], ["Zn", 0.4868, 0.3417, 0.7589], ["Nd", 0.0538, 0.7459, 0.6092], ["H", 0.8141, 0.6883, 0.22], ["H", 0.5493, 0.7496, 0.1963], ["H", 0.0305, 0.2639, 0.1937], ["H", 0.2818, 0.8721, 0.217], ["H", 0.5698, 0.4575, 0.9158], ["H", 0.6311, 0.3028, 0.8896], ["H", 0.8673, 0.8185, 0.8884], ["H", 0.6426, 0.804, 0.9125]]}, "structure_after_r2scan": {"lattice_angstrom": [[11.424, 0.0, 0.0], [-5.712, 9.894, 0.0], [0.0, 0.0, 27.239]], "sites_fractional": [["W", 0.1387, 0.5812, 0.0518], ["Se", 0.8055, 0.2477, 0.9905], ["Se", 0.8064, 0.2501, 0.1138], ["W", 0.3055, 0.9153, 0.0524], ["Se", 0.9727, 0.5815, 0.99], ["Se", 0.9721, 0.5816, 0.1131], ["W", 0.1391, 0.082, 0.0516], ["Se", 0.805, 0.7483, 0.9902], ["Se", 0.805, 0.748, 0.1131], ["W", 0.3057, 0.4157, 0.0523], ["Se", 0.9718, 0.082, 0.9905], ["Se", 0.9725, 0.0815, 0.1133], ["W", 0.4717, 0.7486, 0.0523], ["Se", 0.1386, 0.4144, 0.9907], ["Se", 0.14, 0.4156, 0.1138], ["W", 0.4718, 0.2483, 0.0518], ["Se", 0.1393, 0.9149, 0.9905], ["Se", 0.1378, 0.915, 0.1132], ["W", 0.638, 0.5823, 0.0515], ["Se", 0.3059, 0.2494, 0.9901], ["Se", 0.305, 0.2486, 0.1133], ["W", 0.8056, 0.9149, 0.0518], ["Se", 0.4711, 0.5834, 0.9907], ["Se", 0.4718, 0.5816, 0.1138], ["W", 0.639, 0.0828, 0.0528], ["Se", 0.3054, 0.7489, 0.9907], ["Se", 0.3048, 0.748, 0.1137], ["W", 0.8063, 0.4153, 0.0515], ["Se", 0.4721, 0.0811, 0.991], ["Se", 0.4718, 0.0828, 0.1139], ["W", 0.9716, 0.7478, 0.0516], ["Se", 0.6389, 0.4148, 0.9906], ["Se", 0.6392, 0.4162, 0.1128], ["W", 0.9725, 0.2488, 0.0522], ["Se", 0.6383, 0.9164, 0.9912], ["Se", 0.6395, 0.9151, 0.1134], ["O", 0.5626, 0.5456, 0.3059], ["O", 0.6636, 0.0522, 0.212], ["O", 0.3655, 0.9335, 0.2547], ["O", 0.1782, 0.5015, 0.8768], ["O", 0.7446, 0.4474, 0.3701], ["O", 0.6658, 0.4727, 0.7846], ["Zn", 0.527, 0.9069, 0.2585], ["Zn", 0.0569, 0.9921, 0.5329], ["Nd", 0.9506, 0.2359, 0.4379], ["O", 0.6694, 0.778, 0.4063], ["N", 0.2158, 0.1097, 0.2919], ["Zn", 0.8935, 0.667, 0.5083], ["Nd", 0.9082, 0.2346, 0.7572], ["Zn", 0.8142, 0.8369, 0.5997], ["Zn", 0.9318, 0.4247, 0.5152], ["Nd", 0.0296, 0.1331, 0.6518], ["N", 0.7206, 0.9545, 0.5854], ["O", 0.3144, 0.7737, 0.7473], ["O", 0.0431, 0.6142, 0.8194], ["Zn", 0.3727, 0.1202, 0.2637], ["Nd", 0.2609, 0.6336, 0.5433], ["O", 0.5911, 0.1433, 0.6344], ["Nd", 0.3577, 0.0892, 0.8244], ["Zn", 0.3705, 0.2707, 0.5297], ["Nd", 0.8829, 0.8884, 0.44], ["Nd", 0.6167, 0.3258, 0.4449], ["O", 0.3401, 0.4257, 0.5483], ["O", 0.4193, 0.5589, 0.7064], ["N", 0.619, 0.9419, 0.3204], ["Nd", 0.0871, 0.4679, 0.3001], ["O", 0.0446, 0.141, 0.562], ["O", 0.8963, 0.7727, 0.3639], ["O", 0.8131, 0.0441, 0.4818], ["Nd", 0.9677, 0.6247, 0.4034], ["Zn", 0.4528, 0.3572, 0.2145], ["O", 0.8525, 0.2802, 0.5656], ["O", 0.8519, 0.6947, 0.26], ["O", 0.4422, 0.9401, 0.83], ["O", 0.533, 0.8383, 0.681], ["O", 0.3191, 0.6167, 0.299], ["N", 0.0955, 0.4197, 0.4958], ["O", 0.8134, 0.4952, 0.6167], ["Nd", 0.7507, 0.5488, 0.6925], ["O", 0.4767, 0.9052, 0.4281], ["Nd", 0.6464, 0.3096, 0.5725], ["Zn", 0.0114, 0.7577, 0.8337], ["O", 0.5622, 0.1561, 0.5032], ["N", 0.7657, 0.7536, 0.739], ["Zn", 0.0231, 0.5635, 0.7489], ["O", 0.2402, 0.2017, 0.6845], ["Nd", 0.2842, 0.7058, 0.8236], ["O", 0.013, 0.4272, 0.3831], ["Nd", 0.6531, 0.6612, 0.8164], ["N", 0.3979, 0.2715, 0.4033], ["Nd", 0.2583, 0.9132, 0.4636], ["Zn", 0.5622, 0.8117, 0.6133], ["O", 0.5607, 0.4148, 0.5113], ["N", 0.3233, 0.3076, 0.7972], ["O", 0.5458, 0.1883, 0.878], ["Zn", 0.0676, 0.123, 0.3401], ["O", 0.2313, 0.0994, 0.5], ["Nd", 0.6677, 0.0572, 0.8573], ["Zn", 0.7626, 0.3847, 0.7988], ["O", 0.9975, 0.6691, 0.698], ["Zn", 0.1463, 0.3291, 0.5456], ["O", 0.4174, 0.6014, 0.8184], ["O", 0.1418, 0.478, 0.7473], ["Zn", 0.5018, 0.7369, 0.4354], ["N", 0.5434, 0.2752, 0.2403], ["O", 0.4873, 0.7356, 0.5064], ["Nd", 0.051, 0.8858, 0.7221], ["Zn", 0.8105, 0.9375, 0.7557], ["Nd", 0.3993, 0.1347, 0.6643], ["Zn", 0.1769, 0.5244, 0.4357], ["O", 0.1453, 0.3717, 0.6343], ["O", 0.7319, 0.1922, 0.4102], ["Nd", 0.5143, 0.9695, 0.7406], ["O", 0.2247, 0.9141, 0.6645], ["Nd", 0.8209, 0.1171, 0.2726], ["Nd", 0.3694, 0.411, 0.6402], ["Zn", 0.2221, 0.1802, 0.4363], ["O", 0.2333, 0.8181, 0.5395], ["O", 0.1935, 0.7001, 0.4284], ["Zn", 0.6188, 0.0194, 0.3808], ["O", 0.5671, 0.7612, 0.2362], ["Nd", 0.2873, 0.6506, 0.6794], ["N", 0.8446, 0.4997, 0.4794], ["N", 0.9969, 0.0771, 0.7405], ["N", 0.893, 0.8164, 0.537], ["Zn", 0.709, 0.0747, 0.6342], ["Nd", 0.713, 0.4702, 0.2909], ["Zn", 0.3093, 0.4677, 0.7621], ["O", 0.4275, 0.2619, 0.596], ["Zn", 0.0012, 0.4338, 0.8558], ["O", 0.1325, 0.6083, 0.6136], ["Nd", 0.5623, 0.6034, 0.5445], ["O", 0.3501, 0.5877, 0.4032], ["O", 0.1478, 0.9164, 0.8055], ["O", 0.0312, 0.8099, 0.4542], ["O", 0.9127, 0.9896, 0.2999], ["O", 0.4544, 0.1397, 0.7517], ["O", 0.5474, 0.5117, 0.8885], ["Nd", 0.3238, 0.7773, 0.3556], ["Nd", 0.5993, 0.9802, 0.5054], ["O", 0.5297, 0.3756, 0.688], ["N", 0.7142, 0.0264, 0.7797], ["O", 0.1599, 0.3205, 0.3248], ["N", 0.0429, 0.1079, 0.4107], ["Zn", 0.8653, 0.113, 0.5512], ["Zn", 0.6091, 0.7168, 0.6971], ["Zn", 0.2064, 0.2648, 0.2583], ["O", 0.4043, 0.6441, 0.6037], ["Zn", 0.8155, 0.3254, 0.3602], ["Nd", 0.3229, 0.423, 0.8692], ["Zn", 0.4189, 0.576, 0.2517], ["O", 0.0907, 0.6711, 0.3222], ["Nd", 0.0608, 0.8589, 0.3079], ["N", 0.3309, 0.4133, 0.2143], ["Nd", 0.3756, 0.4397, 0.357], ["Nd", 0.7108, 0.7849, 0.3238], ["O", 0.8364, 0.3274, 0.2901], ["O", 0.6486, 0.6588, 0.6266], ["O", 0.2508, 0.9361, 0.3672], ["O", 0.865, 0.1861, 0.6735], ["Nd", 0.9469, 0.4056, 0.642], ["N", 0.8333, 0.2939, 0.8366], ["O", 0.6885, 0.8547, 0.8721], ["O", 0.8484, 0.4016, 0.7276], ["O", 0.8548, 0.7309, 0.8653], ["Zn", 0.3156, 0.1249, 0.3573], ["O", 0.0359, 0.2775, 0.2348], ["Zn", 0.6117, 0.1764, 0.2138], ["Zn", 0.1758, 0.1945, 0.7565], ["O", 0.9723, 0.9009, 0.6427], ["Zn", 0.4846, 0.3414, 0.7561], ["Nd", 0.0758, 0.7739, 0.6092], ["H", 0.8396, 0.7181, 0.2271], ["H", 0.5969, 0.7721, 0.2026], ["H", 0.0614, 0.3088, 0.2015], ["H", 0.3121, 0.886, 0.2263], ["H", 0.5921, 0.4627, 0.8979], ["H", 0.6242, 0.2777, 0.8787], ["H", 0.8618, 0.8137, 0.8774], ["H", 0.6658, 0.8113, 0.9039]]}, "definitions": "The barrier for holes is the channel's valence edge less the insulator's, and that for electrons is the insulator's conduction edge less the channel's. By our own rule, the glass's valence edge passes over one filled level for every 20 anions, which in oxides usually puts it 0.2 to 0.7 eV under the highest, and with nitrogen can put it further. Its conduction edge passes over up to as many empty levels that are spread over fewer than ten atoms.", "run_times": ["r²SCAN and HSE06 on the channel in our DFT code, 2 runs (3 to 12 atoms): 24 to 45 s each on 16 vCPUs (AMD EPYC, Intel Xeon).", "melt, quench and vibrations of the glass with PET-MAD, 6 runs (111 atoms): 987 to 1,291 s each on 4 vCPUs (Intel Xeon).", "r²SCAN relaxation of the glass in our DFT code, with no result: 482 s on 16 vCPUs (AMD EPYC).", "r²SCAN relaxation of the glass in our DFT code, 5 runs (111 atoms): 195 to 603 s each on 16 vCPUs (AMD EPYC).", "levels of the glass in our DFT code, once with HSE06 and twice with dielectric-dependent PBE0, 5 runs (111 atoms): 433 to 662 s each on 16 vCPUs (AMD EPYC, Intel Xeon).", "melt and quench of the film with PET-MAD, 16 runs (144 atoms): 1,011 to 2,957 s each on 4 vCPUs (AMD EPYC, Intel Xeon).", "relaxation of the sheet on the film with PET-MAD and D3, 16 runs (180 atoms): 258 to 596 s each on 4 vCPUs (AMD EPYC, Intel Xeon).", "r²SCAN+rVV10 relaxation of the stack in our DFT code, 16 runs (180 atoms): 125 to 251 s each on 16 vCPUs (AMD EPYC)."]}